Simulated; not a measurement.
{"formula": "C16H9F4IN4O", "space_group": "P-1", "property": "Bader charges", "method": {"name": "r²SCAN+rVV10, with Bader's analysis of the density", "program": "our DFT code", "known_error": "In our tests on over 100 crystals, our DFT code's and VASP's mean charges of an element differed by 0.01 e in the median, and by about 0.3 e at most, in perchlorates, where our DFT code's match a calculation with all the electrons."}, "notes": ["Sites are numbered by element in the order of the structure's list, and are given only where an element's atoms differ by 0.05 e or more.", "A Bader charge is not an oxidation state: in a salt it's usually smaller, and in an alloy it also counts how the atoms share the space.", "Our own script averages the atoms' charges, and gives any maximum of the density on a bond between two like atoms of a non-metal or metalloid to those atoms.", "The values leave out spin–orbit coupling."], "caution": "The crystal's structure or ground state is in some doubt; see the notes after the results.", "values": {"mean_charges_e": {"C": 0.36, "H": 0.16, "O": -1.22, "N": -0.89, "I": 0.27, "F": -0.68}, "charges_of_unlike_sites_e": {"C1": 0.59, "C2": 0.57, "C3": 0.0, "C4": 0.35, "C5": 0.0, "C6": 0.58, "C7": -0.16, "C8": 0.55, "C9": 0.54, "C10": 0.74, "C11": 0.6, "C12": -0.01, "C13": 0.55, "C14": -0.02, "C15": 0.56, "C16": 0.36, "H1": 0.08, "H2": 0.08, "H3": 0.13, "H4": 0.11, "H5": 0.11, "H6": 0.11, "H7": 0.08, "H8": 0.08, "H9": 0.64, "N1": -1.3, "N2": -0.46, "N3": -1.33, "N4": -0.46}, "mean_basin_volumes_Å3": {"C": 9.4, "H": 5.6, "O": 17.1, "N": 14.2, "I": 42.8, "F": 14.9}}, "structure": {"cell": {"a": 6.005, "b": 9.703, "c": 13.557, "alpha": 81.12, "beta": 87.23, "gamma": 78}, "sites": [["C", "2i", 0.0467, 0.4489, 0.2807], ["C", "2i", 0.0629, 0.7115, 0.0321], ["C", "2i", 0.095, 0.9397, 0.1231], ["C", "2i", 0.1001, 0.1184, 0.8613], ["C", "2i", 0.1166, 0.2343, 0.9076], ["C", "2i", 0.1205, 0.3573, 0.212], ["C", "2i", 0.168, 0.5497, 0.2983], ["C", "2i", 0.2066, 0.0536, 0.4006], ["C", "2i", 0.2641, 0.8782, 0.0615], ["C", "2i", 0.3216, 0.3611, 0.156], ["C", "2i", 0.3654, 0.5563, 0.2417], ["C", "2i", 0.3737, 0.9985, 0.3352], ["C", "2i", 0.4061, 0.2181, 0.4341], ["C", "2i", 0.4166, 0.8292, 0.6296], ["C", "2i", 0.4397, 0.4653, 0.1722], ["C", "2i", 0.4346, 0.9403, 0.6808], ["H", "2i", 0.0568, 0.6222, -0.006], ["H", "2i", 0.055, 0.0086, 0.4146], ["H", "2i", 0.1109, 0.0316, 0.1562], ["H", "2i", 0.266, 0.281, 0.8962], ["H", "2i", 0.268, 0.7813, 0.64], ["H", "2i", 0.3591, 0.9085, 0.2996], ["H", "2i", 0.419, 0.9192, 0.0471], ["H", "2i", 0.4136, 0.3042, 0.4757], ["H", "2i", 0.4613, 0.7268, 0.9448], ["O", "2i", 0.3859, 0.2683, 0.0928], ["N", "2i", 0.2205, 0.1613, 0.4494], ["N", "2i", 0.2475, 0.9897, 0.742], ["N", "2i", 0.2497, 0.7667, 0.0164], ["N", "2i", 0.291, 0.0641, 0.8034], ["I", "2i", 0.0472, 0.6837, 0.4046], ["F", "2i", -0.0011, 0.2598, 0.2001], ["F", "2i", 0.1461, 0.5639, 0.6683], ["F", "2i", 0.3707, 0.5217, 0.8828], ["F", "2i", 0.4877, 0.6541, 0.2516]], "relaxed_in": "r²SCAN+rVV10", "starting_structure": "a measured one from the Crystallography Open Database"}, "ground_state": {"method": "r²SCAN+rVV10", "program": "our DFT code", "energy_above_hull_meV_per_atom": 389, "magnetic_order": "none"}, "notes_on_the_results": {"notes": ["The remaining notes are on the crystal's structure and ground state.", "Its volume ends 5% smaller than in the measured structure from which it began. The calculation leaves out thermal and zero-point expansion.", "In our tests on crystals of molecules, so narrow a gap in r²SCAN+rVV10 was typically 25 to 40% narrower than HSE06's, which may itself be too narrow."]}, "run_times": {"this_property": ["Our DFT code, r²SCAN+rVV10 single point with Bader charges (70 atoms, 60 k-points): 1.9 min on 16 vCPUs (Intel Xeon)."]}}